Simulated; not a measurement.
{"subject": "A step of wet etching: the Si–O bond of SiF₃–OTi(OH)₃, attacked in water by H₃PO₄, with 3 further water molecules", "context": "The cluster is a free molecule that stands for one site of a silicate of Ti, with no lattice to hold it. A metal starts with at most four neighbours here, fewer than it has in many solids, and so may react far more easily than its film. Its levels include its uptake of water, which is taken to be fast, so they aren't like for like with a nonmetal's. It can take up only the case's own few waters, which it shares with any second metal, so it may still have too few. The etchant is met in hot phosphoric acid. Clusters and etchants are crossed systematically, so this needn't be a workable etch, and one step's rate isn't a film's etch rate.", "cluster_smiles": "[OH][Ti]([OH])([OH])[O:2][Si:1](F)(F)F", "etchant_smiles": "[OH:3]P(O)(O)=O", "numbered_atoms": "1 is the centre, 2 leaves it, and 3 or an atom like it attacks. Protons on N, O, S and halogens are free to move, so the names are of the starting forms.", "total_charge": 0, "method": {"search": "A learned potential (OrbMol-v2), with a correction for the solvent that we fitted to DFT, searched at random for the complexes, intermediates and saddles, with protons passing directly or by way of the other molecules. It kept only paths on which the named etchant breaks the named bond, though a water may bind the centre too, and which leave the cluster's other bonds whole. So an attack by another of the molecules, on another bond or on a capping group may be faster. It also left out structures with a further bridge to a metal, which can be much lower. Most of that search ran on a quicker network that we taught to copy the potential, which then refined the lowest. A second search tried more of the waters on each metal, and other ways of sharing them and their protons, at the minima and saddles of the likelier paths, and a third did so again at those that then seemed to decide the barrier. DFT converged those that seemed clearly lower, and ωB97M-V chose among them. B3LYP-D4 binds each of a metal's ligands about 10 kJ/mol more weakly than ωB97M-V. That, and its liking for H₃O⁺, were then allowed for in choosing those forms, the paths and the side wells. All structures are closed shells, so no path by way of radicals, or of the solid's own electrons and holes, was searched.", "structures_and_vibrations": "B3LYP-D4 in PySCF, in a C-PCM continuum of water with SMD's radii (but at least 2 Å for metals), then converged the lowest candidates, followed each saddle downhill to both its ends by relaxations in short steps, and gave the vibrations, by differences of its forces. Its basis is def2-SVP on H to F, and def2-TZVP on heavier atoms without the main groups' f functions, with diffuse functions on N, chalcogens and halogens. Every structure, vibration and energy here is from DFT or beyond. ", "energies": "Final energies are single points by PySCF, in the def2-TZVPD basis with density fitting, in SMD's continuum of water at 25 °C, with SMD18's radii for Br and I and at least 2 Å for each metal. Elements past Kr have def2's scalar-relativistic core potentials, and there is no other relativity, no spin–orbit coupling and no counterpoise correction. The second continuum is C-PCM, with 1.2 times the van der Waals radii (1.32 Å for H, and at least 2.4 Å for metals) and no surface tensions. The values in a vacuum are on the same structures. There most ions with two or more negative charges don't bind their last electrons, which only the basis holds in. CCSD(T) is a composite estimate of its basis limit in a vacuum, with ωB97M-V's solvation energy added: Hartree–Fock in quadruple zeta, MP2's correlation extrapolated from triple and quadruple zeta (both by PySCF), and Psi4's DLPNO-CCSD(T) less its local MP2 in triple zeta, with its normal cut-offs, but for a tight one on pairs and looser ones on triples. The bases are jun-cc-pV(n+d)Z for H, B to F and Al to Cl, cc-pwCVnZ for the d block, and aug-cc-pwCVnZ less its highest diffuse shell for the heavier p block, with core potentials from Cu on. The d block's outer cores and the heavier p block's d shells are correlated, and other cores are frozen. On 14 small reactions of ours, the local approximation was 0.014 eV (0.6% of their mean size) from canonical CCSD(T) on average, and at most 0.04 eV (3%), and bound every complex a little too weakly.", "charges_and_bond_orders": "Charges, Wiberg's bond orders (both in intrinsic atomic orbitals) and frontier levels are ωB97M-V's in SMD. Atoms are numbered by their lines in that point's own structure, and angles are in degrees.", "free_energies": "A free energy adds to each method's energy the zero-point and thermal terms of a rigid rotor and harmonic oscillator, with Grimme's free-rotor entropy for soft modes, at 1 mol/L. Each state is the lowest arrangement that was found for it, with no symmetry number or entropy of conformers, so values are for one bond. Changes of conformer and of hydrogen bonds, the moves of protons away from an intermediate's centre or within the reactants' and products' complexes, and a metal's uptake of water are all taken to be fast.", "barriers_and_rates": "The barrier is the largest rise in free energy along the path, from the separate reactants, their complex, or any intermediate that is reached before that rise's top. B3LYP-D4, with estimated thermal terms, judges which minima off the path are so reached. But where such a minimum seemed deep enough to raise the barrier, and its way in lay within about 30 kJ/mol of that top, ωB97M-V at 25 °C settles it for all methods. Every method's barrier is along the path that is lowest by ωB97M-V, which needn't be its own lowest. Rates are Eyring's, with no tunnelling or recrossing. The continuum is that of pure water at 25 °C at every temperature, which is a rough stand-in for a hot or concentrated bath, and its own entropy is counted in the energy. Bringing molecules together costs a gas's entropy here, so a barrier from the separate reactants probably grows too fast with temperature, by roughly 15 kJ/mol in 100 K, and these rates give no reliable activation energy."}, "known_errors": "These calculations missed their check against measurements, in every method. On 31 measured rates of molecules in water, ωB97M-V's barriers are 13 kJ/mol (17%) off on average, which is over a hundredfold in rate. It orders 49 of 53 clearly different pairs of molecules' rates rightly, but its differences are about as far off as the measured ones are large. Against 19 etch rates of Si, Ge and their compounds, each taken as one site's barrier, it's 27 kJ/mol (30%) off, and orders only 16 of 21 clear pairs rightly, so it doesn't predict selectivities. Its 22 activation energies are 30 kJ/mol (51%) too low on average. No molecule tested an oxidation, fluoride's attack on Si, or any bond of Si or Ge but Si–O, and nothing tested HfO₂, ZrO₂, a low-k film or any III–V compound but AlN. For Si–O bonds, ωB97M-V's barriers are 13 kJ/mol (19%) too high on average for four methylsiloxanes with H₃O⁺ and OH⁻, but 30 (30%) too low against six etch rates of silica. In our own tests, three new searches in place of the one, with an earlier and less thorough way of following them up, moved 102 barriers by 4 kJ/mol (6%) on average, 13 of them by over 10, and by at most 26. Converging and vibrating the structures again in a triple-zeta basis on every atom moved 21 smaller cases' barriers by 1.2 kJ/mol (1.4%) on average, and by at most 4. The forces leave out the grid's response. Adding it, on a finer grid, moved 34 structures' free energies by 0.3 kJ/mol on average (0.4% of a typical barrier), and by at most 3.", "separate_reactants": {"about": "The zero of every level is the cluster alone at 1 mol/L, and the etchant together with its waters at 1 mol/L, each in the continuum. Its metal has taken up no more water there, so the other levels include any that it then binds.", "cluster": {"centre": "Si6", "centre's_charge": 2.13, "centre's_neighbours": [{"atoms": "Si6–O5", "group": "O(Ti), which leaves", "length_ang": 1.567, "bond_order": 0.87, "charge": -0.95, "hydrogen_bonds_accepted": 0}, {"atoms": "Si6–F7", "group": "F", "length_ang": 1.591, "bond_order": 0.65, "charge": -0.57, "hydrogen_bonds_accepted": 0, "angle_from_the_leaving_atom": 113}, {"atoms": "Si6–F8", "group": "F", "length_ang": 1.591, "bond_order": 0.65, "charge": -0.57, "hydrogen_bonds_accepted": 0, "angle_from_the_leaving_atom": 113}, {"atoms": "Si6–F9", "group": "F", "length_ang": 1.591, "bond_order": 0.65, "charge": -0.57, "hydrogen_bonds_accepted": 0, "angle_from_the_leaving_atom": 113}], "highest_filled_eV": -11.841, "lowest_empty_eV": 0.513, "imaginary_modes_counted_as_real_per_cm": ["33i", "23i"]}, "etchant_with_its_waters": {"molecules": "H₃PO₄ + 3 H₂O", "highest_filled_eV": -11.023, "imaginary_modes_counted_as_real_per_cm": ["14i"]}}, "mechanism": "associative: the centre takes a new group, and the bond breaks afterwards", "lowest_path_found": [{"point": "the reactants' complex", "molecules": "SiTiH₈O₆F₃⁺ + H₂PO₄⁻ + H₂O", "free_energy_at_25_C_kJ_per_mol": {"ωB97M-V": -9.4, "PBE0-D3(BJ)": 4.8, "r²SCAN-D4": -2.0, "LC-ωPBE-D3(BJ)": -7.5, "ωB97M-V in C-PCM": -7.4}, "energy_without_thermal_terms_by_ωB97M-V_kJ_per_mol": -96.4, "centre": "Si6", "centre's_charge": 2.08, "centre's_neighbours": [{"atoms": "Si6–O5", "group": "O(Ti), which leaves", "length_ang": 1.57, "bond_order": 0.9, "charge": -0.98, "hydrogen_bonds_accepted": 0}, {"atoms": "Si6–F7", "group": "F", "length_ang": 1.6, "bond_order": 0.63, "charge": -0.58, "hydrogen_bonds_accepted": 0, "angle_from_the_leaving_atom": 111}, {"atoms": "Si6–F8", "group": "F", "length_ang": 1.596, "bond_order": 0.64, "charge": -0.58, "hydrogen_bonds_accepted": 0, "angle_from_the_leaving_atom": 115}, {"atoms": "Si6–F9", "group": "F", "length_ang": 1.596, "bond_order": 0.64, "charge": -0.58, "hydrogen_bonds_accepted": 0, "angle_from_the_leaving_atom": 115}]}, {"point": "saddle 1", "what": "Between the two ends of its descents, Si6–O14 forms.", "unstable_mode_per_cm": "179i", "that_mode_mostly_changes": ["Si6–O14"], "free_energy_at_25_C_kJ_per_mol": {"ωB97M-V": 8.4, "PBE0-D3(BJ)": 24.4, "r²SCAN-D4": 9.2, "LC-ωPBE-D3(BJ)": 16.0, "ωB97M-V in C-PCM": 7.1}, "energy_without_thermal_terms_by_ωB97M-V_kJ_per_mol": -76.8, "centre": "Si6", "centre's_charge": 2.04, "centre's_neighbours": [{"atoms": "Si6–O5", "group": "O(Ti), which leaves", "length_ang": 1.595, "bond_order": 0.8, "charge": -0.9, "hydrogen_bonds_accepted": 0}, {"atoms": "Si6–F7", "group": "F", "length_ang": 1.638, "bond_order": 0.58, "charge": -0.61, "hydrogen_bonds_accepted": 0, "angle_from_the_leaving_atom": 101}, {"atoms": "Si6–F8", "group": "F", "length_ang": 1.604, "bond_order": 0.63, "charge": -0.58, "hydrogen_bonds_accepted": 0, "angle_from_the_leaving_atom": 120}, {"atoms": "Si6–F9", "group": "F", "length_ang": 1.605, "bond_order": 0.63, "charge": -0.58, "hydrogen_bonds_accepted": 0, "angle_from_the_leaving_atom": 120}, {"atoms": "Si6–O14", "group": "O(P)", "length_ang": 2.241, "bond_order": 0.24, "charge": -1.0, "hydrogen_bonds_accepted": 1, "angle_from_the_leaving_atom": 86}]}, {"point": "intermediate 1", "what": "an adduct", "molecules": "SiTiH₁₀PO₁₀F₃ + H₂O", "free_energy_at_25_C_kJ_per_mol": {"ωB97M-V": -14.6, "PBE0-D3(BJ)": -2.7, "r²SCAN-D4": -16.2, "LC-ωPBE-D3(BJ)": -11.4, "ωB97M-V in C-PCM": -16.7}, "energy_without_thermal_terms_by_ωB97M-V_kJ_per_mol": -103.4, "centre": "Si6", "centre's_charge": 2.02, "centre's_neighbours": [{"atoms": "Si6–O5", "group": "O(Ti), which leaves", "length_ang": 1.645, "bond_order": 0.69, "charge": -0.81, "hydrogen_bonds_accepted": 0}, {"atoms": "Si6–F7", "group": "F", "length_ang": 1.629, "bond_order": 0.6, "charge": -0.6, "hydrogen_bonds_accepted": 0, "angle_from_the_leaving_atom": 120}, {"atoms": "Si6–F8", "group": "F", "length_ang": 1.628, "bond_order": 0.6, "charge": -0.6, "hydrogen_bonds_accepted": 0, "angle_from_the_leaving_atom": 122}, {"atoms": "Si6–F9", "group": "F", "length_ang": 1.71, "bond_order": 0.5, "charge": -0.61, "hydrogen_bonds_accepted": 1, "angle_from_the_leaving_atom": 92}, {"atoms": "Si6–O14", "group": "O(P)", "length_ang": 1.782, "bond_order": 0.51, "charge": -0.98, "hydrogen_bonds_accepted": 0, "angle_from_the_leaving_atom": 93}]}, {"point": "saddle 2", "what": "Between the two ends of its descents, H22 moves from O17 to O5 and H29 moves from O12 to O17.", "unstable_mode_per_cm": "672i", "that_mode_mostly_changes": ["O17–H22", "O5–H22"], "free_energy_at_25_C_kJ_per_mol": {"ωB97M-V": 23.7, "PBE0-D3(BJ)": 36.6, "r²SCAN-D4": 22.6, "LC-ωPBE-D3(BJ)": 17.1, "ωB97M-V in C-PCM": 38.0}, "energy_without_thermal_terms_by_ωB97M-V_kJ_per_mol": -64.8, "centre": "Si6", "centre's_charge": 2.0, "centre's_neighbours": [{"atoms": "Si6–O5", "group": "OH(Ti), which leaves", "length_ang": 1.686, "bond_order": 0.65, "charge": -0.88, "hydrogen_bonds_accepted": 0}, {"atoms": "Si6–F7", "group": "F", "length_ang": 1.634, "bond_order": 0.6, "charge": -0.59, "hydrogen_bonds_accepted": 0, "angle_from_the_leaving_atom": 123}, {"atoms": "Si6–F8", "group": "F", "length_ang": 1.726, "bond_order": 0.49, "charge": -0.6, "hydrogen_bonds_accepted": 1, "angle_from_the_leaving_atom": 90}, {"atoms": "Si6–F9", "group": "F", "length_ang": 1.624, "bond_order": 0.61, "charge": -0.59, "hydrogen_bonds_accepted": 0, "angle_from_the_leaving_atom": 118}, {"atoms": "Si6–O14", "group": "O(P)", "length_ang": 1.74, "bond_order": 0.56, "charge": -1.0, "hydrogen_bonds_accepted": 0, "angle_from_the_leaving_atom": 93}], "other_changing_bonds": [{"atoms": "O5–H22", "length_ang": 1.182, "bond_order": 0.44}, {"atoms": "O12–H29", "length_ang": 1.608, "bond_order": 0.15}, {"atoms": "O17–H22", "length_ang": 1.246, "bond_order": 0.39}]}, {"point": "intermediate 2", "what": "an adduct", "molecules": "SiTiH₁₀PO₁₀F₃ + H₂O", "free_energy_at_25_C_kJ_per_mol": {"ωB97M-V": 8.1, "PBE0-D3(BJ)": 23.2, "r²SCAN-D4": 14.5, "LC-ωPBE-D3(BJ)": 3.1, "ωB97M-V in C-PCM": 28.5}, "energy_without_thermal_terms_by_ωB97M-V_kJ_per_mol": -89.3, "centre": "Si6", "centre's_charge": 2.01, "centre's_neighbours": [{"atoms": "Si6–O5", "group": "OH(Ti), which leaves", "length_ang": 1.678, "bond_order": 0.67, "charge": -0.88, "hydrogen_bonds_accepted": 0}, {"atoms": "Si6–F7", "group": "F", "length_ang": 1.709, "bond_order": 0.48, "charge": -0.6, "hydrogen_bonds_accepted": 1, "angle_from_the_leaving_atom": 89}, {"atoms": "Si6–F8", "group": "F", "length_ang": 1.628, "bond_order": 0.61, "charge": -0.59, "hydrogen_bonds_accepted": 0, "angle_from_the_leaving_atom": 124}, {"atoms": "Si6–F9", "group": "F", "length_ang": 1.708, "bond_order": 0.5, "charge": -0.63, "hydrogen_bonds_accepted": 1, "angle_from_the_leaving_atom": 90}, {"atoms": "Si6–O14", "group": "O(P)", "length_ang": 1.67, "bond_order": 0.65, "charge": -0.99, "hydrogen_bonds_accepted": 0, "angle_from_the_leaving_atom": 119}]}, {"point": "saddle 3", "what": "Between the two ends of its descents, Si6–O5 breaks.", "unstable_mode_per_cm": "28i", "that_mode_mostly_changes": ["O5–Si6"], "free_energy_at_25_C_kJ_per_mol": {"ωB97M-V": 32.9, "PBE0-D3(BJ)": 48.1, "r²SCAN-D4": 29.8, "LC-ωPBE-D3(BJ)": 40.8, "ωB97M-V in C-PCM": 31.6}, "energy_without_thermal_terms_by_ωB97M-V_kJ_per_mol": -50.3, "centre": "Si6", "centre's_charge": 2.11, "centre's_neighbours": [{"atoms": "Si6–O5", "group": "OH(Ti), which leaves", "length_ang": 2.549, "bond_order": 0.13, "charge": -0.74, "hydrogen_bonds_accepted": 0}, {"atoms": "Si6–F7", "group": "F", "length_ang": 1.584, "bond_order": 0.66, "charge": -0.56, "hydrogen_bonds_accepted": 0, "angle_from_the_leaving_atom": 77}, {"atoms": "Si6–F8", "group": "F", "length_ang": 1.604, "bond_order": 0.63, "charge": -0.58, "hydrogen_bonds_accepted": 0, "angle_from_the_leaving_atom": 175}, {"atoms": "Si6–F9", "group": "F", "length_ang": 1.585, "bond_order": 0.66, "charge": -0.56, "hydrogen_bonds_accepted": 0, "angle_from_the_leaving_atom": 76}, {"atoms": "Si6–O14", "group": "O(P)", "length_ang": 1.601, "bond_order": 0.75, "charge": -0.98, "hydrogen_bonds_accepted": 0, "angle_from_the_leaving_atom": 81}], "other_imaginary_modes_counted_as_real_per_cm": ["72i"]}, {"point": "the products' complex", "molecules": "SiH₃PO₅F₃⁻ + TiH₉O₆⁺", "free_energy_at_25_C_kJ_per_mol": {"ωB97M-V": 9.7, "PBE0-D3(BJ)": 25.4, "r²SCAN-D4": 13.1, "LC-ωPBE-D3(BJ)": 9.8, "ωB97M-V in C-PCM": 16.4}, "energy_without_thermal_terms_by_ωB97M-V_kJ_per_mol": -81.4, "centre": "Si6", "centre's_charge": 2.02, "centre's_neighbours": [{"atoms": "Si6–O5", "group": "OH₂(Ti), which leaves", "length_ang": 5.636, "bond_order": 0, "charge": -0.7, "hydrogen_bonds_accepted": 0}, {"atoms": "Si6–F7", "group": "F", "length_ang": 1.681, "bond_order": 0.54, "charge": -0.64, "hydrogen_bonds_accepted": 0}, {"atoms": "Si6–F8", "group": "F", "length_ang": 1.627, "bond_order": 0.6, "charge": -0.6, "hydrogen_bonds_accepted": 0}, {"atoms": "Si6–F9", "group": "F", "length_ang": 1.628, "bond_order": 0.6, "charge": -0.6, "hydrogen_bonds_accepted": 0}, {"atoms": "Si6–O14", "group": "O(P)", "length_ang": 1.805, "bond_order": 0.48, "charge": -0.97, "hydrogen_bonds_accepted": 1}, {"atoms": "Si6–O17", "group": "OH", "length_ang": 1.664, "bond_order": 0.7, "charge": -0.88, "hydrogen_bonds_accepted": 1}]}], "barrier": {"at_25_C_kJ_per_mol": {"ωB97M-V": 47.5, "PBE0-D3(BJ)": 50.8, "r²SCAN-D4": 46.0, "LC-ωPBE-D3(BJ)": 52.2, "ωB97M-V in C-PCM": 54.7}, "range_over_the_methods_kJ_per_mol": 8.7, "that_range_as_percent_of_ωB97M-V's_barrier": 18, "by_ωB97M-V_it_runs": "from intermediate 1 to saddle 3", "its_parts_by_ωB97M-V_kJ_per_mol": {"energy_in_a_vacuum": -20.7, "the_continuum": 73.9, "zero_point_energy": -4.3, "thermal_enthalpy": 1.3, "minus_T_times_entropy": -2.6}, "the_same_rise_by_the_structures'_B3LYP-D4_kJ_per_mol": 50.0}, "rates": [{"celsius": 25, "barrier_by_ωB97M-V_kJ_per_mol": 47.5, "log10_of_the_rate_per_second_with_1_mol_per_L_of_etchant": {"ωB97M-V": 4.5, "PBE0-D3(BJ)": 3.9, "r²SCAN-D4": 4.7, "LC-ωPBE-D3(BJ)": 3.7, "ωB97M-V in C-PCM": 3.2}}, {"celsius": 80, "barrier_by_ωB97M-V_kJ_per_mol": 47.2, "log10_of_the_rate_per_second_with_1_mol_per_L_of_etchant": {"ωB97M-V": 5.9, "PBE0-D3(BJ)": 3.9, "r²SCAN-D4": 6.1, "LC-ωPBE-D3(BJ)": 5.0, "ωB97M-V in C-PCM": 4.6}}, {"celsius": 160, "barrier_by_ωB97M-V_kJ_per_mol": 63.8, "log10_of_the_rate_per_second_with_1_mol_per_L_of_etchant": {"ωB97M-V": 5.3, "PBE0-D3(BJ)": 3.4, "r²SCAN-D4": 5.6, "LC-ωPBE-D3(BJ)": 4.3, "ωB97M-V in C-PCM": 4.2}}], "other_minima": [{"point": "intermediate 3", "what": "an adduct", "molecules": "SiTiH₁₂PO₁₁F₃", "free_energy_at_25_C_kJ_per_mol": {"ωB97M-V": -0.6, "PBE0-D3(BJ)": 16.4, "r²SCAN-D4": -0.8, "LC-ωPBE-D3(BJ)": -2.7, "ωB97M-V in C-PCM": 13.6}, "energy_without_thermal_terms_by_ωB97M-V_kJ_per_mol": -104.1, "centre": "Si6", "centre's_charge": 1.95, "centre's_neighbours": [{"atoms": "Si6–O5", "group": "O(Ti), which leaves", "length_ang": 1.778, "bond_order": 0.51, "charge": -0.67, "hydrogen_bonds_accepted": 0}, {"atoms": "Si6–F7", "group": "F", "length_ang": 1.685, "bond_order": 0.52, "charge": -0.64, "hydrogen_bonds_accepted": 0, "angle_from_the_leaving_atom": 89}, {"atoms": "Si6–F8", "group": "F", "length_ang": 1.669, "bond_order": 0.54, "charge": -0.63, "hydrogen_bonds_accepted": 0, "angle_from_the_leaving_atom": 92}, {"atoms": "Si6–F9", "group": "F", "length_ang": 1.678, "bond_order": 0.53, "charge": -0.64, "hydrogen_bonds_accepted": 0, "angle_from_the_leaving_atom": 175}, {"atoms": "Si6–O14", "group": "O(P)", "length_ang": 1.764, "bond_order": 0.52, "charge": -0.99, "hydrogen_bonds_accepted": 0, "angle_from_the_leaving_atom": 91}, {"atoms": "Si6–O17", "group": "OH₂", "length_ang": 1.946, "bond_order": 0.36, "charge": -0.69, "hydrogen_bonds_accepted": 0, "angle_from_the_leaving_atom": 87}]}], "ways_into_side_wells": [{"from": "intermediate 1", "to": "intermediate 3", "point": "saddle 4", "what": "Between the two ends of its descents, Si6–O17 forms.", "unstable_mode_per_cm": "81i", "that_mode_mostly_changes": ["Si6–O17"], "free_energy_at_25_C_kJ_per_mol": {"ωB97M-V": 6.1, "PBE0-D3(BJ)": 24.8, "r²SCAN-D4": 6.7, "LC-ωPBE-D3(BJ)": 11.8, "ωB97M-V in C-PCM": 3.3}, "energy_without_thermal_terms_by_ωB97M-V_kJ_per_mol": -90.3, "centre": "Si6", "centre's_charge": 2.0, "centre's_neighbours": [{"atoms": "Si6–O5", "group": "O(Ti), which leaves", "length_ang": 1.685, "bond_order": 0.62, "charge": -0.78, "hydrogen_bonds_accepted": 0}, {"atoms": "Si6–F7", "group": "F", "length_ang": 1.674, "bond_order": 0.55, "charge": -0.63, "hydrogen_bonds_accepted": 0, "angle_from_the_leaving_atom": 90}, {"atoms": "Si6–F8", "group": "F", "length_ang": 1.647, "bond_order": 0.58, "charge": -0.61, "hydrogen_bonds_accepted": 0, "angle_from_the_leaving_atom": 150}, {"atoms": "Si6–F9", "group": "F", "length_ang": 1.628, "bond_order": 0.59, "charge": -0.61, "hydrogen_bonds_accepted": 0, "angle_from_the_leaving_atom": 106}, {"atoms": "Si6–O14", "group": "O(P)", "length_ang": 1.776, "bond_order": 0.52, "charge": -0.97, "hydrogen_bonds_accepted": 0, "angle_from_the_leaving_atom": 89}, {"atoms": "Si6–O17", "group": "OH₂", "length_ang": 2.798, "bond_order": 0.07, "charge": -0.73, "hydrogen_bonds_accepted": 1, "angle_from_the_leaving_atom": 73}]}], "net_reaction": {"about": "That bond's reaction with the neutral reagent, between separate molecules in the continuum with no explicit water, each at 1 mol/L but for water, which is pure. Against eight measured equilibria, ωB97M-V's net reactions are 28 kJ/mol (109%) too favourable for the four in which HF replaces a borate's OH, and 6 (47%) off on average for the rest.", "smiles": "O=P(O)(O)O + [OH][Ti]([OH])([OH])[O][Si](F)(F)F >> O=P(O)(O)O[Si](F)(F)F + [OH][Ti]([OH])([OH])[OH]", "free_energy_at_25_C_kJ_per_mol": {"ωB97M-V": 41.4, "PBE0-D3(BJ)": 41.5, "r²SCAN-D4": 39.7, "LC-ωPBE-D3(BJ)": 42.3, "CCSD(T)": 41.2, "ωB97M-V in C-PCM": 41.1}, "energy_without_thermal_terms_by_ωB97M-V_kJ_per_mol": 45.3}, "other_saddles_or_held_points": {"about": "These are the structures' own B3LYP-D4 energies, with no thermal terms, above the reactants' complex. None is on the paths above.", "list": [{"between": ["intermediate 3", "an adduct"], "is_a_saddle": true, "energy_kJ_per_mol": 30.3, "changing_bonds_ang": ["O–H 1.28", "O–H 1.15"]}, {"between": ["the products' complex", "an adduct"], "is_a_saddle": true, "energy_kJ_per_mol": 37.3, "changing_bonds_ang": ["O–Si 2.42"]}, {"between": ["an adduct", "an adduct"], "is_a_saddle": true, "energy_kJ_per_mol": 44.0, "changing_bonds_ang": ["O–H 1.21", "O–H 1.20"]}, {"between": ["the products' complex", "an adduct"], "is_a_saddle": true, "energy_kJ_per_mol": 47.8, "changing_bonds_ang": ["O–Si 2.57"]}]}, "starts_in_the_search": 9162, "doubts": ["Some of these results are doubtful; see the notes after them."], "series": ["SiF₃ bound to a metal through O, in which what changes is the group that leaves", "SiF₃–OTi(OH)₃ with each etchant"], "structures_ang": {"the separate cluster": ["O 0.772 2.163 -0.093", "Ti 0.915 0.381 -0.289", "O 1.230 -0.033 -2.012", "O 2.234 -0.257 0.756", "O -0.693 -0.412 0.230", "Si -2.102 -0.940 0.669", "F -2.345 -2.458 0.258", "F -3.302 -0.117 0.026", "F -2.325 -0.876 2.243", "H 1.298 2.731 0.494", "H 1.310 0.589 -2.754", "H 3.007 -0.771 0.471"], "the reactants' complex": ["O 0.603 2.397 1.429", "Ti -1.048 1.299 0.700", "O -2.146 2.511 0.638", "O 0.531 -0.485 0.690", "O -1.357 0.564 2.472", "Si -0.771 -0.574 3.380", "F -1.487 -0.594 4.811", "F 0.781 -0.435 3.729", "F -0.971 -2.059 2.831", "O -0.616 -1.945 -1.356", "P -0.055 -1.563 -2.701", "O -1.246 -1.830 -3.742", "O 1.120 -2.564 -3.131", "O 0.509 -0.183 -2.854", "O 2.848 1.019 0.962", "O -2.175 -0.187 -0.215", "O -0.128 1.654 -1.143", "H 1.495 1.963 1.333", "H -2.909 0.091 -0.785", "H 0.359 -1.118 -0.039", "H 0.542 2.735 2.337", "H 3.458 0.816 1.689", "H 0.887 -3.507 -3.070", "H -1.046 -1.573 -4.659", "H 3.405 1.352 0.241", "H -1.665 -0.911 -0.701", "H 1.455 -0.172 0.616", "H -0.497 2.382 -1.667", "H 0.125 0.918 -1.794"], "saddle 1": ["O 1.030 -0.981 0.021", "Ti -0.477 -1.075 -1.511", "O -1.494 -0.874 -3.002", "O -0.217 -2.868 -1.630", "O -1.698 -0.998 -0.118", "Si -2.306 -1.202 1.342", "F -3.674 -2.036 0.999", "F -1.672 -2.303 2.322", "F -3.041 0.019 2.080", "O -1.045 1.944 3.475", "P -0.294 1.380 2.184", "O 1.271 1.532 2.485", "O -0.727 2.228 1.034", "O -0.480 -0.120 2.062", "O 2.950 0.654 -1.015", "O -0.450 1.098 -1.335", "O 1.275 -0.638 -2.688", "H 0.598 -0.693 0.867", "H 0.258 1.579 -1.790", "H 0.215 -3.419 -0.958", "H 3.904 0.482 -0.977", "H 2.850 1.613 -0.902", "H -1.795 -0.032 -3.377", "H 1.584 2.452 2.516", "H 1.790 -0.375 -0.137", "H -0.554 1.528 -0.435", "H -0.879 1.442 4.292", "H 1.098 -0.236 -3.553", "H 1.983 -0.098 -2.252"], "intermediate 1": ["O 1.795 0.558 0.264", "Ti 0.368 -0.386 -1.058", "O 0.039 1.274 -1.874", "O 1.411 -2.043 -0.230", "O -0.870 -0.257 0.223", "Si -1.896 -0.195 1.508", "F -1.290 -0.181 3.021", "F -3.511 -0.154 1.307", "F -1.992 -1.900 1.590", "O 0.495 2.382 1.630", "P -0.902 2.683 1.197", "O -0.997 3.059 -0.328", "O -1.528 3.942 1.932", "O -1.934 1.587 1.514", "O -0.344 -3.809 0.571", "O 2.203 -0.424 -2.282", "O -0.419 -1.551 -2.213", "H 2.564 0.948 -0.180", "H 0.460 1.570 -2.695", "H 0.799 -2.779 0.089", "H 1.364 1.290 0.802", "H -0.051 -4.402 1.280", "H -0.990 4.751 1.877", "H -0.570 2.390 -0.969", "H -0.981 -3.193 0.993", "H 2.619 -1.295 -2.386", "H 2.146 -0.044 -3.174", "H 1.977 -1.801 0.521", "H 0.035 -2.018 -2.932"], "saddle 2": ["O -1.432 2.620 0.440", "Ti -1.384 0.998 0.406", "O -3.439 0.673 0.213", "O -1.584 -1.494 0.021", "O 0.540 0.609 0.785", "Si 1.463 -0.688 1.342", "F 0.967 -2.242 1.256", "F 0.655 -0.599 2.865", "F 2.861 -0.363 2.102", "O 2.872 -2.021 -2.317", "P 1.935 -0.885 -1.681", "O 2.352 0.409 -2.329", "O 0.477 -1.269 -1.857", "O 2.324 -0.855 -0.160", "O -1.102 0.731 -1.607", "O -1.686 0.469 2.433", "O 1.854 2.191 -0.502", "H -0.861 -1.726 -0.602", "H -3.802 -0.222 0.330", "H -1.465 -2.074 0.788", "H 2.662 -2.923 -2.020", "H 1.168 1.411 0.184", "H -0.853 1.501 -2.143", "H -0.467 -0.039 -1.837", "H -2.454 -0.084 2.652", "H 1.281 2.910 -0.816", "H -0.886 0.029 2.812", "H -4.092 1.306 0.555", "H 2.094 1.627 -1.312"], "intermediate 2": ["O -3.440 0.511 -1.141", "Ti -1.860 0.218 -0.963", "O -1.445 0.991 0.850", "O -1.543 -0.636 -2.861", "O 0.593 -0.305 -1.015", "Si 2.019 0.483 -0.612", "F 1.416 1.896 -1.361", "F 3.312 0.565 -1.599", "F 2.643 -0.965 0.045", "O 2.901 -0.253 2.703", "P 1.800 0.861 2.349", "O 2.006 2.015 3.260", "O 0.429 0.200 2.343", "O 2.125 1.287 0.847", "O -1.146 2.015 -1.764", "O -1.918 -1.666 -0.188", "O -0.115 -2.292 1.510", "H -0.624 -0.685 -3.178", "H -2.112 1.467 1.368", "H -2.095 -0.359 -3.611", "H 2.983 -0.920 1.994", "H 0.145 -1.412 1.892", "H -0.161 2.105 -1.725", "H -1.432 2.265 -2.658", "H -1.226 -1.964 0.514", "H -0.430 -2.824 2.256", "H -2.779 -2.043 0.053", "H -0.676 0.691 1.477", "H 0.628 -1.247 -0.786"], "saddle 3": ["O 2.918 0.876 1.027", "Ti 1.727 0.371 -0.271", "O 2.474 2.150 -1.430", "O 0.379 0.458 -1.973", "O 0.676 -0.800 0.659", "Si -1.015 -2.636 0.144", "F -0.167 -2.546 -1.190", "F -1.978 -3.880 -0.172", "F -0.195 -3.190 1.382", "O -2.168 0.260 -1.366", "P -2.510 0.043 0.073", "O -1.988 1.011 1.091", "O -4.084 -0.047 0.302", "O -2.027 -1.444 0.488", "O -0.335 -0.001 3.032", "O 2.763 -0.736 -1.267", "O 0.394 1.933 0.353", "H 2.668 1.450 1.769", "H 3.425 2.318 -1.330", "H -0.602 0.407 -1.761", "H 0.548 -0.237 -2.628", "H -1.068 0.375 2.491", "H -4.556 -0.602 -0.342", "H 2.306 2.119 -2.385", "H -0.738 -0.716 3.547", "H 0.409 -0.563 1.588", "H 2.970 -0.716 -2.214", "H -0.524 1.650 0.629", "H 0.296 2.692 -0.244"], "the products' complex": ["O -0.605 -0.737 0.948", "Ti 0.218 -2.036 -0.600", "O 0.498 -3.604 -1.538", "O 1.157 -2.908 1.121", "O -1.210 -1.221 -1.863", "Si 0.609 2.693 1.762", "F 1.305 3.375 3.131", "F -0.730 2.310 2.603", "F 1.754 1.537 1.717", "O 0.015 3.600 -1.561", "P -0.034 2.065 -1.216", "O 1.393 1.527 -1.608", "O -1.137 1.378 -1.943", "O -0.184 1.935 0.329", "O 1.429 -0.992 -1.036", "O -1.716 -3.287 0.233", "O 0.768 4.103 0.893", "H -1.502 -0.896 1.279", "H 1.110 -2.396 1.946", "H 0.886 -3.814 1.347", "H -2.126 -1.528 -1.765", "H 1.262 -3.700 -2.127", "H -1.227 -0.211 -1.920", "H 1.494 0.534 -1.411", "H -0.538 0.227 0.759", "H -1.877 -4.084 -0.296", "H -2.565 -2.817 0.243", "H 1.207 4.840 1.343", "H 0.346 4.107 -0.770"], "intermediate 3": ["O 0.308 -2.162 0.602", "Ti 0.270 -0.289 1.404", "O 1.762 0.298 0.031", "O -0.637 -0.640 2.945", "O -0.972 0.228 0.347", "Si -2.231 0.890 -0.721", "F -2.549 2.069 0.440", "F -3.369 -0.178 -0.127", "F -3.316 1.613 -1.777", "O -0.597 -1.085 -4.069", "P -0.377 -0.783 -2.511", "O 0.703 0.283 -2.341", "O -0.070 -2.125 -1.898", "O -1.734 -0.195 -2.020", "O 0.759 1.632 2.170", "O 2.097 -0.976 2.489", "O -0.877 2.120 -1.386", "H 0.165 -2.200 -0.422", "H 0.824 1.732 3.134", "H -0.235 -0.852 3.802", "H -0.791 -0.296 -4.604", "H 1.537 2.070 1.785", "H 2.671 -0.037 0.056", "H -0.496 2.687 -0.695", "H 2.835 -1.369 1.995", "H 1.446 0.275 -0.930", "H 1.961 -1.550 3.261", "H 1.034 -2.761 0.838", "H -0.120 1.600 -1.798"], "saddle 4": ["O 0.406 -2.402 -0.339", "Ti 0.245 -0.891 1.215", "O 1.977 -0.276 0.054", "O -0.729 -2.009 2.293", "O -1.009 -0.110 0.260", "Si -2.281 0.278 -0.774", "F -2.804 -1.311 -0.724", "F -2.893 0.389 -2.300", "F -3.460 0.886 0.171", "O -0.293 3.907 -1.417", "P -0.134 2.456 -0.800", "O 0.053 2.728 0.736", "O 1.003 1.686 -1.399", "O -1.519 1.851 -1.089", "O 0.595 0.663 2.231", "O 1.920 -1.966 2.155", "O -0.197 -0.724 -2.351", "H -0.243 -3.118 -0.247", "H 1.393 0.713 2.780", "H -1.689 -2.079 2.161", "H 0.506 4.460 -1.363", "H 0.305 1.942 1.335", "H 2.360 -0.943 -0.537", "H 0.348 0.085 -2.258", "H 2.787 -1.535 2.213", "H 1.722 0.501 -0.524", "H 1.757 -2.382 3.017", "H 0.199 -1.942 -1.198", "H -0.328 -0.854 -3.301"]}, "notes_on_the_results": {"doubts": ["For saddle 3: the surface is so flat that the vibrations don't confirm it as a saddle."]}, "run_times": ["search by a learned potential (OrbMol-v2) plus a model of solvation (29 atoms): 823 s on 32 vCPUs (AMD EPYC).", "convergence of saddles, with the descents to their ends, by B3LYP-D4 in C-PCM water, in PySCF, 18 runs (29 atoms): 400 to 1,921 s each on 16 vCPUs (AMD EPYC, Intel Xeon).", "relaxation of the lowest candidates by B3LYP-D4 in C-PCM water, in PySCF, 11 runs (29 atoms): 318 to 880 s each on 16 vCPUs (AMD EPYC, Intel Xeon).", "search by a learned potential (OrbMol-v2) plus a model of solvation, 6 runs (11 to 29 atoms): 78 to 2,738 s each on 16 vCPUs (AMD EPYC, Intel Xeon).", "vibrations by B3LYP-D4 in C-PCM water, in PySCF, 10 runs (29 atoms): 1,400 to 2,719 s each on 32 vCPUs (AMD EPYC, Intel Xeon).", "def2-TZVPD single points in PySCF, in four functionals in SMD water, and in ωB97M-V also in C-PCM and a vacuum, 22 runs (29 atoms): 1,300 to 2,097 s each on 8 vCPUs (AMD EPYC, Intel Xeon).", "relaxation of the lowest candidates by B3LYP-D4 in C-PCM water, in PySCF (12 atoms): 579 s on 8 vCPUs (AMD EPYC).", "vibrations by B3LYP-D4 in C-PCM water, in PySCF, 4 runs (11 to 17 atoms): 85 to 213 s each on 16 vCPUs (AMD EPYC).", "relaxation of the lowest candidates by B3LYP-D4 in C-PCM water, in PySCF, 5 runs (8 to 17 atoms): 66 to 437 s each on 4 vCPUs (AMD EPYC, Intel Xeon).", "def2-TZVPD single points in PySCF, in four functionals in SMD water, and in ωB97M-V also in C-PCM and a vacuum, 6 runs (8 to 17 atoms): 177 to 299 s each on 4 vCPUs (AMD EPYC, Intel Xeon).", "search by a learned potential (OrbMol-v2) plus a model of solvation, 2 runs (8 to 9 atoms): 161 to 205 s each on 4 vCPUs (AMD EPYC, Intel Xeon).", "vibrations by B3LYP-D4 in C-PCM water, in PySCF, 2 runs (8 to 9 atoms): 79 to 149 s each on 4 vCPUs (AMD EPYC)."]}